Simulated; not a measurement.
{"pair": "Al–Sb", "atomic_numbers": [13, 51], "series": ["Short-range repulsion between Al and another atom", "Short-range repulsion between Sb and another atom"], "about": "The energy of two neutral atoms as they're pushed together, over that of the separate atoms in the same method. It sets how an ion scatters and slows in plasma etching, sputtering and implantation. Each value is that of the lowest electronic state found with the nuclei at rest. A real collision can be too fast to stay in that state, and can eject electrons, and in a solid the neighbours change the last few eV.", "method": "All-electron calculations in PySCF, spin-unrestricted, with scalar relativity (spin-free X2C), Gaussian nuclei, density fitting and no spin–orbit coupling. The basis is Dyall's uncontracted all-electron triple-zeta one, to which we added even-tempered diffuse functions, and d and f functions in its gaps. It has no counterpoise correction. Of the functionals, r²SCAN is the main one, and only ωB97M-V has a term for dispersion.", "search": "At each distance r²SCAN searched the spins and the numbers of filled σ, π, δ and φ orbitals, in the like double-zeta basis, with real orbitals and the symmetry C2v. It moved one electron at a time, tried the neighbouring distances' configurations and orbitals, and tried opposite spins on the two atoms. The other methods ranked up to twelve of its configurations within 2 eV of its lowest, in that basis. Its own lowest few and each of theirs were then run in the triple-zeta basis, where each method gives its lowest. They all start from r²SCAN's orbitals, so they can miss a state that it puts higher or lacks, as where Hartree–Fock would part the two spins further, or slide into another of the same symmetry. No solution's stability was tested, so one may be a saddle point, and too high. For each free atom, up to eight within 2 eV were run in every method. A d-block atom was also run from every high-spin filling of its s and d orbitals, and of their hybrids. Under about 100 eV, Hartree–Fock then made a like search of its own for the pair, and gives the lower of its two results. MP2 and CCSD(T) weren't run on that search's states.", "correlated_methods": "CCSD(T) is unrestricted MP2 in the triple-zeta basis, plus the difference between CCSD(T) and MP2 in the double-zeta one, without its highest empty orbitals. For the pair it's the lowest over the configurations that are lowest in r²SCAN, ωB97M-V or MP2. A run with an amplitude over 0.6 has broken down, and isn't counted, for the pair or for an atom. CCSD(T) also needs the same Hartree–Fock determinant in both bases. So under 100 eV it isn't given where a jump in the difference between their MP2 correlation energies suggests otherwise, as at about 0.2% of points. MP2 and CCSD(T) correlate the outer 34 of the 64 electrons, and are given only at distances where a gap still lies between those and the rest. In MP2 tests of four heavy pairs that freeze shallow shells, that raised the repulsion by up to 4% at 20 to 110 eV, and by up to 16% at a few eV.", "formulas": "ZBL, Kr–C and Molière aren't calculations of this pair. They're the general screened Coulomb formulas that simulators of sputtering and implantation use, with the last two on Firsov's screening length, as in SDTrimSP's manual (Mutzke et al., report IPP 2019-02).", "numerical_checks": "A sample of 89 pairs was searched again, about twice as widely. Atoms with open d shells are the hardest to search, and there is one such atom in 39 of those pairs, and two in 14. Of the sample's 1845 distances, the second search was over 0.05 eV lower at 5 (at worst by 0.08 eV, for Mg–La at 2.2 Å, or 4% of its energy of 2.11 eV), and the first at 4 (at worst by 0.12 eV, for Br–Zr at 2 Å, or 7.1% of its energy of -1.67 eV). At 24 test geometries of 12 pairs, a much finer grid, exact integrals on the same density, and dropping fewer nearly dependent functions each moved r²SCAN's repulsion by at most 0.004 eV, and at most 0.7%.", "lab_check": "This sort of pair hasn't been checked against measurements, which we have only for pairs of noble gases. Pairs of noble gases missed our check against 26 curves of 14 pairs, which were fitted to the scattering of fast beams between 1954 and 1974, and mostly come from one review (Leonas, Sov. Phys. Usp. 15, 266 (1973)). At the middles of those curves, from 0.4 to 78 eV, r²SCAN's closest approach is off by a mean 5.4% (the mark was 5%, the signed mean is +3.7% and the worst 13%), CCSD(T)'s by 5.4% and the ZBL formula's by 9.7%. In its changes between pairs, of a mean 0.61 Å, r²SCAN is off by 21% (the mark was a third), with the right sign in 219 of the 222 over 0.1 Å.", "doubts": ["Some of these results are doubtful; see the notes after them."], "free_atoms_in_r²SCAN": {"Al": {"spin": 1, "highest_filled_level_eV": -3.33}, "Sb": {"spin": 3, "highest_filled_level_eV": -5.83}}, "energies_eV": [{"distance_Å": 0.2, "r²SCAN": 11634.7, "LDA": 11613.2, "PBE0": 11630.8, "ωB97M-V": 11635.4, "Hartree–Fock": 11650.6, "MP2": 11640.2, "CCSD(T)": 11641.8, "ZBL": 11730.4, "Kr–C": 11429.7, "Molière": 11121.0}, {"distance_Å": 0.25, "r²SCAN": 7174.2, "LDA": 7155.4, "PBE0": 7171.2, "ωB97M-V": 7174.9, "Hartree–Fock": 7189.1, "MP2": 7178.1, "CCSD(T)": 7179.8, "ZBL": 7223.1, "Kr–C": 7086.8, "Molière": 7058.3}, {"distance_Å": 0.3, "r²SCAN": 4776.3, "LDA": 4760.4, "PBE0": 4774.0, "ωB97M-V": 4777.4, "Hartree–Fock": 4789.1, "MP2": 4779.7, "CCSD(T)": 4781.1, "ZBL": 4708.3, "Kr–C": 4650.5, "Molière": 4785.3}, {"distance_Å": 0.35, "r²SCAN": 3327.0, "LDA": 3313.2, "PBE0": 3325.2, "ωB97M-V": 3328.2, "Hartree–Fock": 3339.5, "MP2": 3330.4, "CCSD(T)": 3331.6, "ZBL": 3201.7, "Kr–C": 3177.2, "Molière": 3395.8}, {"distance_Å": 0.4, "r²SCAN": 2350.8, "LDA": 2339.2, "PBE0": 2349.2, "ωB97M-V": 2351.7, "Hartree–Fock": 2360.3, "MP2": 2353.0, "CCSD(T)": 2353.9, "ZBL": 2250.3, "Kr–C": 2238.1, "Molière": 2489.0}, {"distance_Å": 0.45, "r²SCAN": 1696.3, "LDA": 1686.8, "PBE0": 1695.0, "ωB97M-V": 1697.0, "Hartree–Fock": 1703.9, "MP2": 1697.8, "CCSD(T)": 1698.3, "ZBL": 1624.3, "Kr–C": 1615.8, "Molière": 1867.7}, {"distance_Å": 0.5, "r²SCAN": 1254.2, "LDA": 1245.6, "PBE0": 1253.0, "ωB97M-V": 1254.8, "Hartree–Fock": 1261.7, "MP2": 1254.9, "CCSD(T)": 1255.8, "ZBL": 1198.4, "Kr–C": 1190.4, "Molière": 1426.0}, {"distance_Å": 0.6, "r²SCAN": 735.6, "LDA": 728.6, "PBE0": 734.7, "ωB97M-V": 736.2, "Hartree–Fock": 742.3, "MP2": 736.2, "CCSD(T)": 736.9, "ZBL": 686.7, "Kr–C": 678.7, "Molière": 862.3}, {"distance_Å": 0.7, "r²SCAN": 456.0, "LDA": 450.0, "PBE0": 455.6, "ωB97M-V": 456.6, "Hartree–Fock": 463.5, "MP2": 456.2, "CCSD(T)": 457.2, "ZBL": 414.6, "Kr–C": 407.3, "Molière": 539.3}, {"distance_Å": 0.8, "r²SCAN": 280.1, "LDA": 275.5, "PBE0": 279.7, "ωB97M-V": 280.4, "Hartree–Fock": 285.4, "MP2": 279.8, "CCSD(T)": 280.7, "ZBL": 260.1, "Kr–C": 254.2, "Molière": 345.0}, {"distance_Å": 0.9, "r²SCAN": 172.8, "LDA": 169.3, "PBE0": 172.6, "ωB97M-V": 173.1, "Hartree–Fock": 176.8, "MP2": 172.3, "CCSD(T)": 173.0, "ZBL": 168.2, "Kr–C": 163.4, "Molière": 224.4}, {"distance_Å": 1.0, "r²SCAN": 109.3, "LDA": 106.6, "PBE0": 109.3, "ωB97M-V": 109.6, "Hartree–Fock": 112.6, "MP2": 108.8, "CCSD(T)": 109.4, "ZBL": 111.4, "Kr–C": 107.4, "Molière": 147.8}, {"distance_Å": 1.1, "r²SCAN": 71.18, "LDA": 68.91, "PBE0": 71.29, "ωB97M-V": 71.4, "Hartree–Fock": 74.24, "MP2": 70.75, "CCSD(T)": 71.28, "ZBL": 75.33, "Kr–C": 71.85, "Molière": 98.36}, {"distance_Å": 1.2, "r²SCAN": 47.48, "LDA": 45.51, "PBE0": 47.62, "ωB97M-V": 47.66, "Hartree–Fock": 50.4, "MP2": 47.1, "CCSD(T)": 47.6, "ZBL": 51.87, "Kr–C": 48.73, "Molière": 66.01}, {"distance_Å": 1.3, "r²SCAN": 32.09, "LDA": 30.31, "PBE0": 32.24, "ωB97M-V": 32.23, "Hartree–Fock": 34.95, "MP2": 31.76, "CCSD(T)": 32.23, "ZBL": 36.29, "Kr–C": 33.4, "Molière": 44.61}, {"distance_Å": 1.4, "r²SCAN": 21.68, "LDA": 20.04, "PBE0": 21.82, "ωB97M-V": 21.81, "Hartree–Fock": 24.51, "MP2": 21.38, "CCSD(T)": 21.83, "ZBL": 25.78, "Kr–C": 23.1, "Molière": 30.32}, {"distance_Å": 1.5, "r²SCAN": 14.42, "LDA": 12.88, "PBE0": 14.55, "ωB97M-V": 14.54, "Hartree–Fock": 17.22, "MP2": 14.15, "CCSD(T)": 14.57, "ZBL": 18.56, "Kr–C": 16.08, "Molière": 20.72}, {"distance_Å": 1.6, "r²SCAN": 9.274, "LDA": 7.824, "PBE0": 9.393, "ωB97M-V": 9.402, "Hartree–Fock": 11.98, "MP2": 9.021, "CCSD(T)": 9.417, "ZBL": 13.53, "Kr–C": 11.26, "Molière": 14.22}, {"distance_Å": 1.8, "r²SCAN": 3.064, "LDA": 1.779, "PBE0": 3.173, "ωB97M-V": 3.22, "Hartree–Fock": 5.58, "MP2": 2.852, "CCSD(T)": 3.181, "ZBL": 7.441, "Kr–C": 5.597, "Molière": 6.775}, {"distance_Å": 2.0, "r²SCAN": 0.177, "LDA": -0.978, "PBE0": 0.285, "ωB97M-V": 0.356, "Hartree–Fock": 2.069, "MP2": 0.005, "CCSD(T)": 0.27, "ZBL": 4.255, "Kr–C": 2.822, "Molière": 3.268}, {"distance_Å": 2.2, "r²SCAN": -1.308, "LDA": -2.039, "PBE0": -1.205, "ωB97M-V": -1.093, "Hartree–Fock": 0.364, "MP2": -1.018, "CCSD(T)": -0.933, "ZBL": 2.511, "Kr–C": 1.438, "Molière": 1.592}, {"distance_Å": 2.4, "r²SCAN": -1.869, "LDA": -2.538, "PBE0": -1.762, "ωB97M-V": -1.66, "Hartree–Fock": -0.265, "MP2": -1.505, "CCSD(T)": -1.492, "ZBL": 1.52, "Kr–C": 0.739, "Molière": 0.782}], "closest_approach": {"about": "The turning point of a head-on collision with that energy in the centre-of-mass frame, by interpolating each method's energies.", "values": [{"energy_eV": 1, "distance_Å": {"r²SCAN": 1.927, "LDA": 1.842, "PBE0": 1.936, "ωB97M-V": 1.941, "Hartree–Fock": 2.103, "MP2": 1.907, "CCSD(T)": 1.931, "ZBL": 2.574, "Kr–C": 2.309, "Molière": 2.331}, "formulas'_errors_in_%_of_r²SCAN's_distance": {"ZBL": 33.5, "Kr–C": 19.8, "Molière": 20.9}, "of_the_methods_but_Hartree–Fock": {"spread_in_%_of_r²SCAN's_distance": 5.1, "against_ZBL": "all stop the atoms closer together"}}, {"energy_eV": 3, "distance_Å": {"r²SCAN": 1.803, "LDA": 1.745, "PBE0": 1.809, "ωB97M-V": 1.811, "Hartree–Fock": 1.933, "MP2": 1.793, "CCSD(T)": 1.809, "ZBL": 2.131, "Kr–C": 1.982, "Molière": 2.024}, "formulas'_errors_in_%_of_r²SCAN's_distance": {"ZBL": 18.2, "Kr–C": 9.9, "Molière": 12.2}, "of_the_methods_but_Hartree–Fock": {"spread_in_%_of_r²SCAN's_distance": 3.7, "against_ZBL": "all stop the atoms closer together"}}, {"energy_eV": 10, "distance_Å": {"r²SCAN": 1.584, "LDA": 1.553, "PBE0": 1.586, "ωB97M-V": 1.586, "Hartree–Fock": 1.649, "MP2": 1.578, "CCSD(T)": 1.587, "ZBL": 1.699, "Kr–C": 1.634, "Molière": 1.695}, "formulas'_errors_in_%_of_r²SCAN's_distance": {"ZBL": 7.3, "Kr–C": 3.2, "Molière": 7.0}, "of_the_methods_but_Hartree–Fock": {"spread_in_%_of_r²SCAN's_distance": 2.2, "against_ZBL": "all stop the atoms closer together"}}, {"energy_eV": 30, "distance_Å": {"r²SCAN": 1.317, "LDA": 1.303, "PBE0": 1.319, "ωB97M-V": 1.318, "Hartree–Fock": 1.343, "MP2": 1.314, "CCSD(T)": 1.318, "ZBL": 1.355, "Kr–C": 1.329, "Molière": 1.403}, "formulas'_errors_in_%_of_r²SCAN's_distance": {"ZBL": 2.9, "Kr–C": 0.9, "Molière": 6.5}, "of_the_methods_but_Hartree–Fock": {"spread_in_%_of_r²SCAN's_distance": 1.2, "against_ZBL": "all stop the atoms closer together"}}, {"energy_eV": 100, "distance_Å": {"r²SCAN": 1.02, "LDA": 1.014, "PBE0": 1.02, "ωB97M-V": 1.021, "Hartree–Fock": 1.028, "MP2": 1.019, "CCSD(T)": 1.02, "ZBL": 1.027, "Kr–C": 1.017, "Molière": 1.096}, "formulas'_errors_in_%_of_r²SCAN's_distance": {"ZBL": 0.7, "Kr–C": -0.3, "Molière": 7.4}, "of_the_methods_but_Hartree–Fock": {"spread_in_%_of_r²SCAN's_distance": 0.6, "against_ZBL": "all stop the atoms closer together"}}, {"energy_eV": 300, "distance_Å": {"r²SCAN": 0.786, "LDA": 0.783, "PBE0": 0.786, "ωB97M-V": 0.786, "Hartree–Fock": 0.79, "MP2": 0.786, "CCSD(T)": 0.786, "ZBL": 0.769, "Kr–C": 0.764, "Molière": 0.832}, "formulas'_errors_in_%_of_r²SCAN's_distance": {"ZBL": -2.2, "Kr–C": -2.8, "Molière": 5.9}, "of_the_methods_but_Hartree–Fock": {"spread_in_%_of_r²SCAN's_distance": 0.5, "against_ZBL": "all stop the atoms farther apart"}}, {"energy_eV": 1000, "distance_Å": {"r²SCAN": 0.541, "LDA": 0.539, "PBE0": 0.541, "ωB97M-V": 0.541, "Hartree–Fock": 0.542, "MP2": 0.541, "CCSD(T)": 0.541, "ZBL": 0.531, "Kr–C": 0.53, "Molière": 0.57}, "formulas'_errors_in_%_of_r²SCAN's_distance": {"ZBL": -1.7, "Kr–C": -2.0, "Molière": 5.4}, "of_the_methods_but_Hartree–Fock": {"spread_in_%_of_r²SCAN's_distance": 0.3, "against_ZBL": "all stop the atoms farther apart"}}, {"energy_eV": 3000, "distance_Å": {"r²SCAN": 0.3647, "LDA": 0.364, "PBE0": 0.3646, "ωB97M-V": 0.3647, "Hartree–Fock": 0.3652, "MP2": 0.3648, "CCSD(T)": 0.3649, "ZBL": 0.3589, "Kr–C": 0.3579, "Molière": 0.3694}, "formulas'_errors_in_%_of_r²SCAN's_distance": {"ZBL": -1.6, "Kr–C": -1.8, "Molière": 1.3}, "of_the_methods_but_Hartree–Fock": {"spread_in_%_of_r²SCAN's_distance": 0.2, "against_ZBL": "all stop the atoms farther apart"}}]}, "momentum_transfer_cross_section": {"about": "The classical scattering integral of 1 − cos θ over the impact area, at that energy in the centre-of-mass frame, by our own quadrature. A calculated curve counts only where it's positive, so the pair's attraction is left out. The nuclear stopping is the energy that the moving atom loses to one at rest, integrated over the impact area, and so is that area times half its loss in a head-on collision. It's for the elements' mean masses, and leaves out electronic stopping.", "values": [{"energy_eV": 100, "area_Å²": {"r²SCAN": 3.87, "LDA": 3.82, "PBE0": 3.87, "ωB97M-V": 3.87, "Hartree–Fock": 3.94, "MP2": 3.86, "CCSD(T)": 3.87, "ZBL": 3.93, "Kr–C": 3.85, "Molière": 4.41}, "formulas'_errors_in_%_of_r²SCAN's_area": {"ZBL": 1.7, "Kr–C": -0.4, "Molière": 13.9}, "nuclear_stopping": {"Al on Sb": {"energy_in_the_laboratory_eV": 122, "eV_Å²": {"r²SCAN": 140.0, "ZBL": 143.0}}, "Sb on Al": {"energy_in_the_laboratory_eV": 551, "eV_Å²": {"r²SCAN": 633.0, "ZBL": 644.0}}}}, {"energy_eV": 300, "area_Å²": {"r²SCAN": 2.33, "LDA": 2.31, "PBE0": 2.33, "ωB97M-V": 2.33, "Hartree–Fock": 2.35, "MP2": 2.33, "CCSD(T)": 2.33, "ZBL": 2.27, "Kr–C": 2.25, "Molière": 2.65}, "formulas'_errors_in_%_of_r²SCAN's_area": {"ZBL": -2.4, "Kr–C": -3.6, "Molière": 13.7}, "nuclear_stopping": {"Al on Sb": {"energy_in_the_laboratory_eV": 366, "eV_Å²": {"r²SCAN": 254.0, "ZBL": 247.0}}, "Sb on Al": {"energy_in_the_laboratory_eV": 1654, "eV_Å²": {"r²SCAN": 1140.0, "ZBL": 1120.0}}}}, {"energy_eV": 1000, "area_Å²": {"r²SCAN": 1.2, "LDA": 1.19, "PBE0": 1.19, "ωB97M-V": 1.2, "Hartree–Fock": 1.2, "MP2": 1.2, "CCSD(T)": 1.2, "ZBL": 1.14, "Kr–C": 1.13, "Molière": 1.33}, "formulas'_errors_in_%_of_r²SCAN's_area": {"ZBL": -5.0, "Kr–C": -5.6, "Molière": 11.2}, "nuclear_stopping": {"Al on Sb": {"energy_in_the_laboratory_eV": 1222, "eV_Å²": {"r²SCAN": 434.0, "ZBL": 412.0}}, "Sb on Al": {"energy_in_the_laboratory_eV": 5513, "eV_Å²": {"r²SCAN": 1960.0, "ZBL": 1860.0}}}}, {"energy_eV": 3000, "area_Å²": {"r²SCAN": 0.565, "LDA": 0.563, "PBE0": 0.565, "ωB97M-V": 0.565, "Hartree–Fock": 0.567, "MP2": 0.566, "CCSD(T)": 0.566, "ZBL": 0.545, "Kr–C": 0.543, "Molière": 0.606}, "formulas'_errors_in_%_of_r²SCAN's_area": {"ZBL": -3.5, "Kr–C": -3.9, "Molière": 7.2}, "nuclear_stopping": {"Al on Sb": {"energy_in_the_laboratory_eV": 3665, "eV_Å²": {"r²SCAN": 615.0, "ZBL": 594.0}}, "Sb on Al": {"energy_in_the_laboratory_eV": 16538, "eV_Å²": {"r²SCAN": 2780.0, "ZBL": 2680.0}}}}]}, "electronic_states": {"about": "In r²SCAN. The screening is the energy as a share of the bare nuclei's repulsion. The spin is the excess of electrons with one spin over those with the other, or 2S. Where S² is well over S(S + 1), the determinant mixes several spin states, and its spin needn't be the true ground state's. Other methods' spins are given where their lowest configuration's differs. A dipole is positive if the second atom's end is. The next configuration's energy is over the lowest's, and is given only where one that was run lies within 1 eV. It has to differ in its numbers of σ, π, δ or φ electrons, or of doubly filled orbitals.", "values": [{"distance_Å": 0.2, "screening": 0.244, "electrons": "24 σ, 28 π, 12 δ", "spin": 0, "S²": 0.0, "highest_filled_level_eV": -4.02, "dipole_D": -1.57, "starts_tried": 14}, {"distance_Å": 0.25, "screening": 0.188, "electrons": "24 σ, 28 π, 12 δ", "spin": 0, "S²": 0.0, "highest_filled_level_eV": -4.05, "dipole_D": -2.51, "starts_tried": 13}, {"distance_Å": 0.3, "screening": 0.15, "electrons": "26 σ, 28 π, 10 δ", "spin": 2, "S²": 2.01, "highest_filled_level_eV": -6.31, "dipole_D": 0.07, "starts_tried": 13}, {"distance_Å": 0.35, "screening": 0.122, "electrons": "26 σ, 28 π, 10 δ", "spin": 2, "S²": 2.01, "highest_filled_level_eV": -3.08, "dipole_D": -0.8, "starts_tried": 19}, {"distance_Å": 0.4, "screening": 0.0985, "electrons": "26 σ, 28 π, 10 δ", "spin": 2, "S²": 2.01, "highest_filled_level_eV": -0.27, "dipole_D": -0.63, "starts_tried": 19}, {"distance_Å": 0.45, "screening": 0.08, "electrons": "26 σ, 29 π, 9 δ", "spin": 2, "S²": 2.01, "highest_filled_level_eV": -1.88, "dipole_D": -1.9, "starts_tried": 23}, {"distance_Å": 0.5, "screening": 0.0657, "electrons": "27 σ, 29 π, 8 δ", "spin": 2, "S²": 2.01, "highest_filled_level_eV": -2.24, "dipole_D": -0.88, "next_configuration_eV": 0.77, "starts_tried": 18}, {"distance_Å": 0.6, "screening": 0.0462, "electrons": "28 σ, 28 π, 8 δ", "spin": 2, "S²": 2.01, "highest_filled_level_eV": -2.38, "dipole_D": 0.3, "next_configuration_eV": 0.57, "starts_tried": 15}, {"distance_Å": 0.7, "screening": 0.0334, "electrons": "28 σ, 28 π, 8 δ", "spin": 0, "S²": 0.0, "highest_filled_level_eV": -5.77, "dipole_D": -0.06, "starts_tried": 6}, {"distance_Å": 0.8, "screening": 0.0235, "electrons": "28 σ, 28 π, 8 δ", "spin": 0, "S²": 0.0, "highest_filled_level_eV": -6.95, "dipole_D": 0.01, "starts_tried": 6}, {"distance_Å": 0.9, "screening": 0.0163, "electrons": "28 σ, 28 π, 8 δ", "spin": 0, "S²": 0.0, "highest_filled_level_eV": -7.11, "dipole_D": -0.25, "starts_tried": 5}, {"distance_Å": 1.0, "screening": 0.0114, "electrons": "28 σ, 28 π, 8 δ", "spin": 0, "S²": 0.0, "highest_filled_level_eV": -7.22, "dipole_D": -0.51, "starts_tried": 5}, {"distance_Å": 1.1, "screening": 0.0082, "electrons": "28 σ, 28 π, 8 δ", "spin": 0, "S²": 0.0, "highest_filled_level_eV": -7.18, "dipole_D": -0.7, "starts_tried": 5}, {"distance_Å": 1.2, "screening": 0.00597, "electrons": "28 σ, 28 π, 8 δ", "spin": 0, "S²": 0.0, "highest_filled_level_eV": -6.98, "dipole_D": -0.85, "starts_tried": 5}, {"distance_Å": 1.3, "screening": 0.00437, "electrons": "28 σ, 28 π, 8 δ", "spin": 0, "S²": 0.0, "highest_filled_level_eV": -6.78, "dipole_D": -1.01, "starts_tried": 5}, {"distance_Å": 1.4, "screening": 0.00318, "electrons": "28 σ, 28 π, 8 δ", "spin": 0, "S²": 0.0, "highest_filled_level_eV": -6.56, "dipole_D": -1.22, "starts_tried": 6}, {"distance_Å": 1.5, "screening": 0.00227, "electrons": "28 σ, 28 π, 8 δ", "spin": 0, "S²": 0.0, "highest_filled_level_eV": -6.33, "dipole_D": -1.46, "starts_tried": 7}, {"distance_Å": 1.6, "screening": 0.00155, "electrons": "28 σ, 28 π, 8 δ", "spin": 0, "S²": 0.0, "highest_filled_level_eV": -6.11, "dipole_D": -1.7, "starts_tried": 8}, {"distance_Å": 1.8, "screening": 0.000578, "electrons": "28 σ, 28 π, 8 δ", "spin": 0, "S²": 0.0, "highest_filled_level_eV": -5.7, "dipole_D": -2.14, "next_configuration_eV": 0.93, "starts_tried": 8}, {"distance_Å": 2.0, "screening": 3.71e-05, "electrons": "28 σ, 28 π, 8 δ", "spin": 0, "S²": 0.0, "highest_filled_level_eV": -5.38, "dipole_D": -2.46, "spin_in_other_methods": {"Hartree–Fock": 2}, "next_configuration_eV": 0.16, "starts_tried": 14}, {"distance_Å": 2.2, "screening": -0.000302, "electrons": "29 σ, 27 π, 8 δ", "spin": 2, "S²": 2.01, "highest_filled_level_eV": -5.15, "dipole_D": -1.29, "spin_in_other_methods": {"MP2": 0}, "next_configuration_eV": 0.41, "starts_tried": 17}, {"distance_Å": 2.4, "screening": -0.00047, "electrons": "29 σ, 27 π, 8 δ", "spin": 2, "S²": 2.01, "highest_filled_level_eV": -4.87, "dipole_D": -1.6, "next_configuration_eV": 0.5, "starts_tried": 19}]}, "convergence_with_the_basis": [{"distance_Å": 0.35, "r²SCAN_eV": {"double_zeta": 3363.4, "triple_zeta": 3327.0, "quadruple_zeta": 3321.6}, "triple_over_quadruple_in_%": 0.2}, {"distance_Å": 0.8, "r²SCAN_eV": {"double_zeta": 282.8, "triple_zeta": 280.1, "quadruple_zeta": 279.7}, "triple_over_quadruple_in_%": 0.1}, {"distance_Å": 1.3, "r²SCAN_eV": {"double_zeta": 32.47, "triple_zeta": 32.09, "quadruple_zeta": 32.01}, "triple_over_quadruple_in_%": 0.3}, {"distance_Å": 1.8, "r²SCAN_eV": {"double_zeta": 3.172, "triple_zeta": 3.064, "quadruple_zeta": 3.041}, "triple_over_quadruple_in_%": 0.8}], "against_VASP": {"about": "How close VASP's PAW files can come. These are other runs than those above: r²SCAN without spin and with Fermi smearing of 0.3 eV, for the pair and its atoms, so that both codes treat spin and occupations alike. The values are free energies. VASP had its PBE-made files, a cubic box of 11 Å and the stated cutoff. Its error is against PySCF with all electrons, and includes those of its frozen cores, its overlapping spheres, its cutoff and its box, and that of PySCF's basis. The box's reached 3.5% in tests with Cs, at 3 eV. VASP's error is given as a percentage only where the all-electron repulsion is over 3 eV. A null is a run that didn't converge or finish, as VASP's may not where its spheres overlap far.", "values": [{"distance_Å": 0.9, "all_electrons_eV": 172.3, "VASP_eV": {"Al and Sb at 400 eV": 78.11, "Al_sv_GW and Sb_sv_GW at 900 eV": null}, "error_in_%": {"Al and Sb at 400 eV": -54.7}}, {"distance_Å": 1.0, "all_electrons_eV": 108.8, "VASP_eV": {"Al and Sb at 400 eV": 61.28, "Al_sv_GW and Sb_sv_GW at 900 eV": 62.65}, "error_in_%": {"Al and Sb at 400 eV": -43.7, "Al_sv_GW and Sb_sv_GW at 900 eV": -42.4}}, {"distance_Å": 1.1, "all_electrons_eV": 70.72, "VASP_eV": {"Al and Sb at 400 eV": 47.63, "Al_sv_GW and Sb_sv_GW at 900 eV": 49.11}, "error_in_%": {"Al and Sb at 400 eV": -32.6, "Al_sv_GW and Sb_sv_GW at 900 eV": -30.6}}, {"distance_Å": 1.2, "all_electrons_eV": 47.01, "VASP_eV": {"Al and Sb at 400 eV": 36.29, "Al_sv_GW and Sb_sv_GW at 900 eV": 40.15}, "error_in_%": {"Al and Sb at 400 eV": -22.8, "Al_sv_GW and Sb_sv_GW at 900 eV": -14.6}}, {"distance_Å": 1.3, "all_electrons_eV": 31.62, "VASP_eV": {"Al and Sb at 400 eV": 26.84, "Al_sv_GW and Sb_sv_GW at 900 eV": 30.99}, "error_in_%": {"Al and Sb at 400 eV": -15.1, "Al_sv_GW and Sb_sv_GW at 900 eV": -2.0}}, {"distance_Å": 1.4, "all_electrons_eV": 21.21, "VASP_eV": {"Al and Sb at 400 eV": 19.12, "Al_sv_GW and Sb_sv_GW at 900 eV": 21.44}, "error_in_%": {"Al and Sb at 400 eV": -9.8, "Al_sv_GW and Sb_sv_GW at 900 eV": 1.1}}, {"distance_Å": 1.5, "all_electrons_eV": 13.94, "VASP_eV": {"Al and Sb at 400 eV": 13.04, "Al_sv_GW and Sb_sv_GW at 900 eV": 14.07}, "error_in_%": {"Al and Sb at 400 eV": -6.4, "Al_sv_GW and Sb_sv_GW at 900 eV": 0.9}}, {"distance_Å": 1.6, "all_electrons_eV": 8.779, "VASP_eV": {"Al and Sb at 400 eV": 8.413, "Al_sv_GW and Sb_sv_GW at 900 eV": 8.809}, "error_in_%": {"Al and Sb at 400 eV": -4.2, "Al_sv_GW and Sb_sv_GW at 900 eV": 0.3}}, {"distance_Å": 1.8, "all_electrons_eV": 2.46, "VASP_eV": {"Al and Sb at 400 eV": 2.446, "Al_sv_GW and Sb_sv_GW at 900 eV": 2.449}}, {"distance_Å": 2.0, "all_electrons_eV": -0.673, "VASP_eV": {"Al and Sb at 400 eV": -0.638, "Al_sv_GW and Sb_sv_GW at 900 eV": -0.686}}, {"distance_Å": 2.2, "all_electrons_eV": -2.091, "VASP_eV": {"Al and Sb at 400 eV": -2.069, "Al_sv_GW and Sb_sv_GW at 900 eV": -2.099}}]}, "notes_on_the_results": {"doubts": ["At 0.4 Å the outermost electron's level is bound by under 1 eV, if at all, so the basis may hold it too tightly."]}, "run_times": ["a free atom's levels in PySCF, in r²SCAN and then Hartree–Fock, to choose its frozen core, 2 runs (1 atoms): 2 to 17 s each on 16 vCPUs (AMD EPYC).", "all-electron runs of a free atom in PySCF: a search of its configurations in r²SCAN, and then LDA, PBE0, ωB97M-V, Hartree–Fock, MP2 and CCSD(T), 2 runs (1 atoms): 10 to 54 s each on 16 vCPUs (AMD EPYC).", "all-electron runs of the pair at each distance in PySCF: a search of its configurations in r²SCAN, and then LDA, PBE0, ωB97M-V, Hartree–Fock, MP2 and CCSD(T) (2 atoms): 3,094 s on 32 vCPUs (Intel Xeon).", "a search of the pair's configurations, in all-electron Hartree–Fock in PySCF (2 atoms): 509 s on 16 vCPUs (AMD EPYC).", "all-electron r²SCAN single points without spin in PySCF, of the pair and its atoms (2 atoms): 62 s on 16 vCPUs (Intel Xeon)."]}